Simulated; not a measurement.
{"series": "recombinative desorption, as the crystal changes (reaction: H* + H* → H₂(g); face: (001)-2×1; cover of the other sites: H; site: neighbouring atoms of two dimers in one row; a guest atom: with one Ga atom as the first atom's partner in its dimer)", "what_changes": "the crystal", "about": "These values are gathered from the members' own records, and the series may have further members that aren't given here. A pair of members is compared in the methods that have both. The methods disagree on it if two put it in opposite orders, each by more than any stated margin, and it's otherwise too close to tell if one is within that margin. Signs are counted likewise. A percentage is null where the mean size is within the margin. Agreement between methods doesn't show that they're right.", "quantities": [{"quantity": "the barrier from the lowest earlier minimum on the surface to the saddle, in eV", "methods_and_checks": ["Plane-wave PAW DFT on slabs in the DFT code, with no zero-point terms. A learned potential proposed the structures, r²SCAN+rVV10 converged them, and any other method is a single point on those. This sort of step missed our check against measurements. Against 6 measured barriers to the desorption of H₂ from Si, Ge and diamond, and of HCl and HBr from Ge, with zero-point terms added and the lowest of our mechanisms for each, r²SCAN+rVV10 was off by 0.33 eV on average (15% of their mean size), and too high in 4. On the same structures the error was 0.34 eV (15%) in HSE06-D3(BJ), 0.43 eV (19%) in rev-vdW-DF2, 0.49 eV (21%) in RPBE. Of 8 differences over 0.3 eV between those cases, r²SCAN+rVV10 had the right sign in 8, and was off by 0.63 eV (39%) on average. Most of the references rest on desorption peaks with an assumed prefactor, and are uncertain by about 15%. The largest misses, on diamond, are each for one mechanism. RPBE has no dispersion term, so can put a state that dispersion binds, as it does a large adsorbed molecule, far too high. The methods' agreement is therefore also counted without it."], "members": [{"member": "Ge, at neighbouring atoms of two dimers in one row (Ge–H and Ge–H)", "r²SCAN+rVV10": 1.63, "HSE06-D3(BJ)": 1.71, "rev-vdW-DF2": 1.32, "RPBE": 1.38}, {"member": "Si, at neighbouring atoms of two dimers in one row (Si–H and Si–H)", "r²SCAN+rVV10": 2.29, "HSE06-D3(BJ)": 2.27, "rev-vdW-DF2": 2.03, "RPBE": 2.06}], "agreement": {"margin": 0.03, "all methods but RPBE": {"on_each_member's_sign": {"agree": 2, "disagree": 0}, "on_each_pair's_order": {"agree": 1, "disagree": 0}}, "all methods": {"on_each_member's_sign": {"agree": 2, "disagree": 0}, "on_each_pair's_order": {"agree": 1, "disagree": 0}}, "HSE06-D3(BJ) against r²SCAN+rVV10": {"on_each_member's_sign": {"agree": 2, "disagree": 0}, "on_each_pair's_order": {"agree": 1, "disagree": 0}, "mean_difference": 0.03, "mean_absolute_difference_as_percent_of_the_mean_size": 2.6, "mean_absolute_difference_in_changes_between_members_as_percent_of_their_mean_size": 15.2}, "rev-vdW-DF2 against r²SCAN+rVV10": {"on_each_member's_sign": {"agree": 2, "disagree": 0}, "on_each_pair's_order": {"agree": 1, "disagree": 0}, "mean_difference": -0.285, "mean_absolute_difference_as_percent_of_the_mean_size": 14.5, "mean_absolute_difference_in_changes_between_members_as_percent_of_their_mean_size": 7.6}, "RPBE against r²SCAN+rVV10": {"on_each_member's_sign": {"agree": 2, "disagree": 0}, "on_each_pair's_order": {"agree": 1, "disagree": 0}, "mean_difference": -0.24, "mean_absolute_difference_as_percent_of_the_mean_size": 12.2, "mean_absolute_difference_in_changes_between_members_as_percent_of_their_mean_size": 3.0}}}, {"quantity": "the largest rise on the whole way from the reactants to the products, any desorption included, in eV", "methods_and_checks": ["Plane-wave PAW DFT on slabs in the DFT code, with no zero-point terms. A learned potential proposed the structures, r²SCAN+rVV10 converged them, and any other method is a single point on those. This sort of step missed our check against measurements. Against 6 measured barriers to the desorption of H₂ from Si, Ge and diamond, and of HCl and HBr from Ge, with zero-point terms added and the lowest of our mechanisms for each, r²SCAN+rVV10 was off by 0.33 eV on average (15% of their mean size), and too high in 4. On the same structures the error was 0.34 eV (15%) in HSE06-D3(BJ), 0.43 eV (19%) in rev-vdW-DF2, 0.49 eV (21%) in RPBE. Of 8 differences over 0.3 eV between those cases, r²SCAN+rVV10 had the right sign in 8, and was off by 0.63 eV (39%) on average. Most of the references rest on desorption peaks with an assumed prefactor, and are uncertain by about 15%. The largest misses, on diamond, are each for one mechanism. RPBE has no dispersion term, so can put a state that dispersion binds, as it does a large adsorbed molecule, far too high. The methods' agreement is therefore also counted without it."], "members": [{"member": "Ge, at neighbouring atoms of two dimers in one row (Ge–H and Ge–H)", "r²SCAN+rVV10": 1.63, "HSE06-D3(BJ)": 1.71, "rev-vdW-DF2": 1.32, "RPBE": 1.38}, {"member": "Si, at neighbouring atoms of two dimers in one row (Si–H and Si–H)", "r²SCAN+rVV10": 2.29, "HSE06-D3(BJ)": 2.3, "rev-vdW-DF2": 2.19, "RPBE": 2.06}], "agreement": {"margin": 0.03, "all methods but RPBE": {"on_each_member's_sign": {"agree": 2, "disagree": 0}, "on_each_pair's_order": {"agree": 1, "disagree": 0}}, "all methods": {"on_each_member's_sign": {"agree": 2, "disagree": 0}, "on_each_pair's_order": {"agree": 1, "disagree": 0}}, "HSE06-D3(BJ) against r²SCAN+rVV10": {"on_each_member's_sign": {"agree": 2, "disagree": 0}, "on_each_pair's_order": {"agree": 1, "disagree": 0}, "mean_difference": 0.045, "mean_absolute_difference_as_percent_of_the_mean_size": 2.3, "mean_absolute_difference_in_changes_between_members_as_percent_of_their_mean_size": 10.6}, "rev-vdW-DF2 against r²SCAN+rVV10": {"on_each_member's_sign": {"agree": 2, "disagree": 0}, "on_each_pair's_order": {"agree": 1, "disagree": 0}, "mean_difference": -0.205, "mean_absolute_difference_as_percent_of_the_mean_size": 10.5, "mean_absolute_difference_in_changes_between_members_as_percent_of_their_mean_size": 31.8}, "RPBE against r²SCAN+rVV10": {"on_each_member's_sign": {"agree": 2, "disagree": 0}, "on_each_pair's_order": {"agree": 1, "disagree": 0}, "mean_difference": -0.24, "mean_absolute_difference_as_percent_of_the_mean_size": 12.2, "mean_absolute_difference_in_changes_between_members_as_percent_of_their_mean_size": 3.0}}}, {"quantity": "the reaction energy, in eV", "methods_and_checks": ["Plane-wave PAW DFT on slabs in the DFT code, with no zero-point terms. A learned potential proposed the structures, r²SCAN+rVV10 converged them, and any other method is a single point on those. This sort of step missed our check against measurements. Against 6 measured barriers to the desorption of H₂ from Si, Ge and diamond, and of HCl and HBr from Ge, with zero-point terms added and the lowest of our mechanisms for each, r²SCAN+rVV10 was off by 0.33 eV on average (15% of their mean size), and too high in 4. On the same structures the error was 0.34 eV (15%) in HSE06-D3(BJ), 0.43 eV (19%) in rev-vdW-DF2, 0.49 eV (21%) in RPBE. Of 8 differences over 0.3 eV between those cases, r²SCAN+rVV10 had the right sign in 8, and was off by 0.63 eV (39%) on average. Most of the references rest on desorption peaks with an assumed prefactor, and are uncertain by about 15%. The largest misses, on diamond, are each for one mechanism. RPBE has no dispersion term, so can put a state that dispersion binds, as it does a large adsorbed molecule, far too high. The methods' agreement is therefore also counted without it."], "members": [{"member": "Ge, at neighbouring atoms of two dimers in one row (Ge–H and Ge–H)", "r²SCAN+rVV10": 1.52, "HSE06-D3(BJ)": 1.53, "rev-vdW-DF2": 1.04, "RPBE": 0.92}, {"member": "Si, at neighbouring atoms of two dimers in one row (Si–H and Si–H)", "r²SCAN+rVV10": 2.27, "HSE06-D3(BJ)": 2.3, "rev-vdW-DF2": 2.19, "RPBE": 2.05}], "agreement": {"margin": 0.03, "all methods but RPBE": {"on_each_member's_sign": {"agree": 2, "disagree": 0}, "on_each_pair's_order": {"agree": 1, "disagree": 0}}, "all methods": {"on_each_member's_sign": {"agree": 2, "disagree": 0}, "on_each_pair's_order": {"agree": 1, "disagree": 0}}, "HSE06-D3(BJ) against r²SCAN+rVV10": {"on_each_member's_sign": {"agree": 2, "disagree": 0}, "on_each_pair's_order": {"agree": 1, "disagree": 0}, "mean_difference": 0.02, "mean_absolute_difference_as_percent_of_the_mean_size": 1.1, "mean_absolute_difference_in_changes_between_members_as_percent_of_their_mean_size": 2.7}, "rev-vdW-DF2 against r²SCAN+rVV10": {"on_each_member's_sign": {"agree": 2, "disagree": 0}, "on_each_pair's_order": {"agree": 1, "disagree": 0}, "mean_difference": -0.28, "mean_absolute_difference_as_percent_of_the_mean_size": 14.8, "mean_absolute_difference_in_changes_between_members_as_percent_of_their_mean_size": 53.3}, "RPBE against r²SCAN+rVV10": {"on_each_member's_sign": {"agree": 2, "disagree": 0}, "on_each_pair's_order": {"agree": 1, "disagree": 0}, "mean_difference": -0.41, "mean_absolute_difference_as_percent_of_the_mean_size": 21.6, "mean_absolute_difference_in_changes_between_members_as_percent_of_their_mean_size": 50.7}}}]}